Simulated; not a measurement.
{"material": "amorphous Ta₀.₇Y₀.₃O₂.₂ on GaN", "family": "amorphous insulators on GaN and silicon carbide", "design": {"channel": "GaN", "host": "Ta", "guest": "Y", "share": 0.3, "nitrogen": 0}, "what": "one cell of amorphous Ta₀.₇Y₀.₃O₂.₂", "formula": "Ta21Y9O66", "method": "Quenched from the melt with the learned potential PET-MAD, which also gave the vibrations, and relaxed with its cell in r²SCAN (our DFT code). The gap with vibrations is from one snapshot, so its difference from the gap at rest is noisy. A gap is at Γ. It passes over one filled level for every 20 anions, and up to as many empty ones that are spread over fewer than ten atoms. The optical permittivity is from r²SCAN in VASP.", "check_against_measurements": {"summary": "Barriers for holes were compared with 18 photoemission values from three groups, mostly of simple oxides on GaN. A change of insulator within one group's values was 0.63 eV off, against 1.03 eV for predicting no change, but among the metal oxides alone it was hardly better than predicting no change. Barriers for electrons failed the same check (1.6 eV off, no better than no change), and oxynitrides, the interface's own dipole and the other properties are unchecked.", "properties": {"barrier for holes": {"bar": "missed, with an error in a change of 0.63 eV, where 0.5 was allowed and predicting no change gives 1.03", "least_change_taken_as_resolved": "0.65 eV"}}, "failed": {"barrier for electrons": "an error in a change of 1.63 eV, against a bar of 0.50 and 1.60 for predicting no change"}}, "known_limit": "Against 12 measured cases on GaN and SiC, ten of this method's conduction edges were within about 0.8 eV, as often high as low. MgO's was about 3 eV too low, and that of an oxide of Al and Ti 1.5 eV too high. So a change in the barrier for electrons between insulators was no better than predicting none.", "caveats": ["By our own rule, a cell is partly crystallised if its cations' strongest Bragg peak is over half a perfect crystal's. Glassy ones have 0.15 to 0.4 of it, and some lie between.", "The hybrid's gaps of these glasses can miss those of real films by about 2 eV either way. Silica's is 9.9 eV against a measured 8.9 (Afanas'ev and Stesmans, 2000), and MgO's barriers on GaN are 2.3 eV for holes and 0.1 for electrons, against a measured 1.2 and 2.8 (Supardan and colleagues, 2019)."], "quench_ps": 14.1, "partly_crystallised": false, "density_g_cm3": 6.767, "optical_permittivity_zz": 3.919, "gap_ev": {"r2scan": 4.186, "hse06": 5.269, "dielectric_dependent_pbe0": 6.088, "dielectric_dependent_pbe0_with_vibrations": 5.86}, "cations": {"Ta": {"anions_around": 5.714, "median_bond_angstrom": 1.972}, "Y": {"anions_around": 7.111, "median_bond_angstrom": 2.335}}, "largest_force_left_ev_angstrom": 0.085, "structure_from_learned_potential": {"lattice_angstrom": [[11.214, 0.0, 0.0], [0.0, 11.214, 0.0], [0.0, 0.0, 11.214]], "sites_fractional": [["O", 0.417, 0.8798, 0.9293], ["Ta", 0.6325, 0.276, 0.6288], ["O", 0.0096, 0.5549, 0.8637], ["O", 0.1732, 0.906, 0.8927], ["Ta", 0.1285, 0.7417, 0.3344], ["O", 0.3176, 0.9001, 0.6796], ["O", 0.5346, 0.753, 0.2411], ["Y", 0.6893, 0.7723, 0.5807], ["O", 0.8953, 0.8597, 0.0396], ["O", 0.4293, 0.0099, 0.4443], ["O", 0.7491, 0.3916, 0.5497], ["O", 0.6483, 0.4107, 0.3172], ["O", 0.018, 0.5583, 0.0945], ["O", 0.3828, 0.5779, 0.7515], ["Ta", 0.4175, 0.6313, 0.2625], ["Ta", 0.8726, 0.9883, 0.1497], ["O", 0.6925, 0.6362, 0.4449], ["O", 0.2494, 0.1143, 0.6153], ["Ta", 0.3231, 0.008, 0.9967], ["O", 0.7246, 0.0458, 0.1658], ["O", 0.3396, 0.2945, 0.4573], ["O", 0.6182, 0.3213, 0.7886], ["Ta", 0.9618, 0.9475, 0.4569], ["Ta", 0.9385, 0.4528, 0.9728], ["Ta", 0.7794, 0.8346, 0.8876], ["O", 0.2965, 0.7135, 0.3491], ["O", 0.1288, 0.9365, 0.3674], ["O", 0.6633, 0.3132, 0.0811], ["O", 0.2524, 0.1593, 0.2694], ["O", 0.2999, 0.3309, 0.7424], ["O", 0.813, 0.5456, 0.2478], ["O", 0.5507, 0.5429, 0.1373], ["Y", 0.464, 0.7705, 0.7691], ["Ta", 0.4156, 0.5451, 0.5898], ["O", 0.314, 0.082, 0.839], ["Y", 0.4437, 0.242, 0.8586], ["O", 0.9038, 0.106, 0.0064], ["O", 0.9996, 0.0851, 0.2127], ["Y", 0.0684, 0.7307, 0.9877], ["O", 0.8589, 0.6537, 0.62], ["O", 0.2592, 0.4884, 0.5713], ["O", 0.9061, 0.3062, 0.8818], ["O", 0.6672, 0.8221, 0.0205], ["O", 0.0863, 0.3312, 0.6174], ["Y", 0.1834, 0.5096, 0.7671], ["O", 0.7706, 0.9832, 0.8353], ["O", 0.8936, 0.3705, 0.1288], ["O", 0.4908, 0.6941, 0.5796], ["Y", 0.5609, 0.1473, 0.1302], ["Ta", 0.4872, 0.3387, 0.3867], ["Y", 0.749, 0.1761, 0.8739], ["O", 0.2423, 0.9326, 0.1287], ["O", 0.0267, 0.7724, 0.4725], ["O", 0.9665, 0.1103, 0.4734], ["O", 0.4975, 0.6703, 0.9437], ["Ta", 0.3763, 0.5662, 0.0035], ["Y", 0.9162, 0.2759, 0.5504], ["O", 0.8805, 0.918, 0.3124], ["Ta", 0.9822, 0.7526, 0.6537], ["O", 0.8489, 0.8888, 0.5663], ["Ta", 0.1598, 0.0379, 0.2303], ["Ta", 0.0387, 0.1919, 0.9464], ["O", 0.0826, 0.7778, 0.1836], ["O", 0.0767, 0.5862, 0.3302], ["Ta", 0.6988, 0.4638, 0.1311], ["Ta", 0.7606, 0.4955, 0.4088], ["O", 0.2323, 0.6155, 0.9352], ["Ta", 0.2431, 0.2835, 0.597], ["Ta", 0.5101, 0.8105, 0.0763], ["Ta", 0.9939, 0.4586, 0.2429], ["O", 0.0636, 0.9269, 0.642], ["O", 0.6756, 0.756, 0.7803], ["O", 0.3779, 0.1645, 0.0419], ["O", 0.381, 0.4028, 0.9671], ["Ta", 0.1821, 0.9887, 0.7461], ["O", 0.5815, 0.1308, 0.9408], ["O", 0.1151, 0.3547, 0.2399], ["Y", 0.2718, 0.3118, 0.1331], ["O", 0.0771, 0.1269, 0.8], ["O", 0.3617, 0.715, 0.1125], ["O", 0.7797, 0.5219, 0.9912], ["O", 0.119, 0.6711, 0.6842], ["Ta", 0.4291, 0.0163, 0.5991], ["O", 0.7719, 0.1891, 0.6639], ["O", 0.5902, 0.2293, 0.4562], ["O", 0.9205, 0.4128, 0.3998], ["O", 0.3247, 0.5117, 0.1689], ["O", 0.4953, 0.1675, 0.6623], ["O", 0.9348, 0.7831, 0.8235], ["O", 0.4451, 0.5175, 0.3917], ["O", 0.1574, 0.1199, 0.0444], ["O", 0.4683, 0.9676, 0.1187], ["O", 0.519, 0.4145, 0.5819], ["O", 0.4548, 0.2886, 0.2355], ["O", 0.1052, 0.3478, 0.9783], ["O", 0.5538, 0.9151, 0.6455]]}, "structure_after_r2scan": {"lattice_angstrom": [[11.875, 0.084, 0.113], [0.084, 11.584, 0.086], [0.113, 0.086, 10.091]], "sites_fractional": [["O", 0.4421, 0.8907, 0.9207], ["Ta", 0.6385, 0.2617, 0.6163], ["O", 0.9692, 0.4664, 0.7391], ["O", 0.2128, 0.8931, 0.8955], ["Ta", 0.1049, 0.7552, 0.3256], ["O", 0.3486, 0.9145, 0.6631], ["O", 0.512, 0.721, 0.2501], ["Y", 0.7382, 0.8113, 0.5435], ["O", 0.8457, 0.874, 0.093], ["O", 0.4321, 0.0552, 0.3858], ["O", 0.7484, 0.3867, 0.5459], ["O", 0.6408, 0.4454, 0.304], ["O", 0.0072, 0.5539, 0.0265], ["O", 0.4372, 0.4932, 0.8005], ["Ta", 0.3788, 0.6365, 0.2793], ["Ta", 0.8509, 0.0063, 0.1877], ["O", 0.741, 0.6451, 0.4366], ["O", 0.2682, 0.1038, 0.599], ["Ta", 0.34, 0.9959, 0.0176], ["O", 0.7103, 0.0677, 0.1882], ["O", 0.3418, 0.3327, 0.4144], ["O", 0.6109, 0.3017, 0.7932], ["Ta", 0.9765, 0.979, 0.4845], ["Ta", 0.9304, 0.4422, 0.9179], ["Ta", 0.7772, 0.845, 0.9103], ["O", 0.2604, 0.7219, 0.3589], ["O", 0.1217, 0.936, 0.3823], ["O", 0.6939, 0.3043, 0.0819], ["O", 0.2074, 0.173, 0.3559], ["O", 0.3059, 0.3208, 0.6894], ["O", 0.8155, 0.5199, 0.2073], ["O", 0.5455, 0.5131, 0.0653], ["Y", 0.5011, 0.8013, 0.7434], ["Ta", 0.43, 0.5278, 0.6185], ["O", 0.3175, 0.0871, 0.8572], ["Y", 0.4346, 0.2466, 0.8558], ["O", 0.9064, 0.1091, 0.0405], ["O", 0.9864, 0.07, 0.2809], ["Y", 0.1105, 0.723, 0.9615], ["O", 0.8598, 0.6772, 0.6454], ["O", 0.2789, 0.5527, 0.5984], ["O", 0.8932, 0.2768, 0.852], ["O", 0.6571, 0.7866, 0.0283], ["O", 0.1063, 0.3333, 0.5763], ["Y", 0.1642, 0.4752, 0.7441], ["O", 0.7548, 0.9944, 0.8794], ["O", 0.9429, 0.3489, 0.0883], ["O", 0.5027, 0.6651, 0.6051], ["Y", 0.5311, 0.115, 0.1941], ["Ta", 0.5034, 0.363, 0.3712], ["Y", 0.7221, 0.1766, 0.9177], ["O", 0.2278, 0.9538, 0.1467], ["O", 0.0071, 0.7751, 0.4758], ["O", 0.9775, 0.1268, 0.5384], ["O", 0.4815, 0.6793, 0.9139], ["Ta", 0.3847, 0.5419, 0.98], ["Y", 0.9201, 0.3016, 0.615], ["O", 0.8439, 0.9377, 0.376], ["Ta", 0.979, 0.7627, 0.6757], ["O", 0.8813, 0.908, 0.6227], ["Ta", 0.1466, 0.0646, 0.2498], ["Ta", 0.0263, 0.2015, 0.9538], ["O", 0.0712, 0.8021, 0.1582], ["O", 0.0563, 0.6063, 0.2902], ["Ta", 0.6884, 0.4575, 0.0984], ["Ta", 0.7724, 0.4975, 0.3983], ["O", 0.2394, 0.5815, 0.9191], ["Ta", 0.2417, 0.2597, 0.5398], ["Ta", 0.5022, 0.7857, 0.0674], ["Ta", 0.9963, 0.4649, 0.2167], ["O", 0.0923, 0.9231, 0.6457], ["O", 0.6903, 0.7972, 0.7623], ["O", 0.3504, 0.1363, 0.1101], ["O", 0.3511, 0.375, 0.9836], ["Ta", 0.2061, 0.9923, 0.7456], ["O", 0.5469, 0.1354, 0.9748], ["O", 0.1241, 0.3866, 0.2417], ["Y", 0.2845, 0.311, 0.1769], ["O", 0.0924, 0.1059, 0.825], ["O", 0.3515, 0.7013, 0.097], ["O", 0.7795, 0.4965, 0.9428], ["O", 0.0943, 0.6692, 0.7467], ["Ta", 0.4437, 0.0234, 0.5593], ["O", 0.7663, 0.1803, 0.6595], ["O", 0.5943, 0.2345, 0.4226], ["O", 0.9251, 0.4309, 0.3939], ["O", 0.335, 0.5059, 0.1801], ["O", 0.5073, 0.1496, 0.6496], ["O", 0.9344, 0.7984, 0.8641], ["O", 0.4468, 0.5296, 0.402], ["O", 0.1251, 0.1714, 0.0992], ["O", 0.4619, 0.9361, 0.1439], ["O", 0.5216, 0.3922, 0.5711], ["O", 0.4739, 0.2996, 0.2101], ["O", 0.0935, 0.3462, 0.902], ["O", 0.5662, 0.9184, 0.5678]]}, "run_times": ["r²SCAN and HSE06 on the channel's crystal in our DFT code (4 atoms): 11 s on 16 vCPUs (Intel Xeon).", "melt, quench and vibrations of the glass with PET-MAD, 6 runs (96 atoms): 1,650 to 1,811 s each on 4 vCPUs (AMD EPYC).", "r²SCAN relaxation of the glass in our DFT code, 6 runs (96 atoms): 253 to 549 s each on 16 vCPUs (AMD EPYC, Intel Xeon).", "levels of the glass in our DFT code, once with HSE06 and twice with dielectric-dependent PBE0, 6 runs (96 atoms): 205 to 773 s each on 16 vCPUs (AMD EPYC, Intel Xeon).", "melt and quench of the insulator on the channel with PET-MAD, 10 runs (273 atoms): 697 to 4,162 s each on 16 vCPUs (AMD EPYC, Intel Xeon).", "r²SCAN relaxation of the stack in our DFT code, 10 runs (363 atoms): 360 to 824 s each on 16 vCPUs (AMD EPYC, Intel Xeon)."]}